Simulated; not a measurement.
{"formula": "RhIr3", "space_group": "Cmmm", "property": "relaxed structure and formation energy", "method": {"name": "r²SCAN", "program": "dft", "known_error": "On alloys and other crystals with few anions or none in our tests, it missed measured formation enthalpies by 0.05 eV per atom and volumes by 1.5% on average. Its competing phases and elements may have used any of our builds. Put on one zero, their energies agreed within 0.13 meV per atom in nine of ten, but about one magnetic run in fifty ended in another state."}, "notes": ["A learned potential took the relaxation's first steps, and DFT finished it. No distortion of lower symmetry was looked for, except any that an order of spins or orbitals brings, so the crystal may be unstable against one.", "The values with spin–orbit coupling rest on a further run, with no atom moved. All the others leave it out.", "The hull is built from a list of measured and predicted phases of these elements, in the same method. Most of those were relaxed by a learned potential and then loosely by DFT, which in a few left the potential's cell as it was.", "In our tests the cohesive energies of 22 transition metals missed by 0.4 eV per atom on average, and a compound carries its elements' errors in proportion.", "The states at the Fermi level are averaged over about 0.1 eV.", "A label such as Ir1 counts that element's sites, in the structure's order.", "The formation energy is relative to fcc Rh and fcc Ir."], "structure": {"cell": {"a": 5.417, "b": 7.669, "c": 2.71}, "sites": [["Rh", "2a", 0, 0, 0], ["Ir", "2b", 0.5, 0, 0], ["Ir", "4f", 0.25, 0.25, 0.5]], "relaxed_in": "r²SCAN", "before_relaxation": {"source": "a calculated one from the Alexandria database", "space_group": "Cmmm", "cell": {"a": 5.454, "b": 7.74, "c": 2.736}, "sites": [["Rh", "2a", 0, 0, 0], ["Ir", "2b", 0.5, 0, 0], ["Ir", "4f", 0.25, 0.25, 0.5]]}}, "values": {"formation_energy_eV_per_atom": -0.016, "energy_above_hull_meV_per_atom": 5, "cohesive_energy_eV_per_atom": 6.72, "band_gap_eV": 0.0, "states_at_fermi_level_per_eV_per_atom": 0.96, "unenhanced_sommerfeld_coefficient_mJ_per_K2_per_mol_of_atoms": 2.26, "density_g_per_cm3": 20.04, "volume_Å3_per_atom": 14.07, "magnetic_order": "none", "formation_energy_with_spin_orbit_eV_per_atom": -0.025, "band_gap_with_spin_orbit_eV": 0.0, "states_at_fermi_level_with_spin_orbit_per_eV_per_atom": 0.98, "dimensions_of_bonding": 3, "is_polar": false, "nearest_neighbours_Å": {"Ir–Ir": 2.71, "Rh–Ir": 2.71}, "neighbours": {"Rh": "10 Ir at 2.71 Å and 2 Rh at 2.71 Å [cuboctahedron]", "Ir1": "2 Rh at 2.71 Å and 10 Ir at 2.71 Å [cuboctahedron]", "Ir2": "8 Ir at 2.71 Å and 4 Rh at 2.71 Å [cuboctahedron]"}, "lowest_mixture_of_other_formulas": [{"formula": "RhIr2", "space_group": "Immm", "share_of_atoms": 0.625, "formation_energy_eV_per_atom": -0.027, "structure_is_from": "Alexandria"}, {"formula": "RhIr8", "space_group": "I4/mmm", "share_of_atoms": 0.375, "formation_energy_eV_per_atom": -0.012, "structure_is_from": "Alexandria"}], "energy_above_that_mixture_meV_per_atom": 5}, "notes_on_the_results": {"notes": ["Another structure of this formula, one from the Materials Project in space group I4/mmm, lies 4 meV per atom below the crystal, which counts as a tie, and has nearly the same volume.", "No lower state came from starting with parallel or opposed spins."]}, "run_times": {"relaxation_and_ground_state": ["The learned potential PET-MAD, first guess at the structure, which DFT may not use (4 atoms): 15 s on 4 vCPUs (Intel Xeon).", "r²SCAN single point, 17 runs: from 7 s (4 atoms, 600 k-points, light settings) to 38 s (8 atoms, 320 k-points, spin-polarised, light settings) on 4 vCPUs (Intel Xeon), summing to 5.3 min.", "r²SCAN relaxation (4 atoms, 704 k-points, 5 steps): 15 s on 4 vCPUs (Intel Xeon).", "r²SCAN relaxation (4 atoms, 3,456 k-points, 5 steps): 24 s on 16 vCPUs (Intel Xeon).", "r²SCAN single point with band energies (4 atoms, 768 k-points, bands at 553 k-points): 24 s on 4 vCPUs (Intel Xeon).", "r²SCAN single point with density of states (4 atoms, 2,592 k-points): 31 s on 4 vCPUs (Intel Xeon).", "r²SCAN+SOC single point with density of states (4 atoms, 2,592 k-points): 22 s on 16 vCPUs (Intel Xeon).", "Together these used 39 vCPU-minutes."]}}